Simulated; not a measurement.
{"formula": "Ti3Pt4Bi2Sb2", "space_group": "I-42m", "property": "lattice thermal conductivity", "of": {"temperature_K": 300}, "method": {"name": "the phonons' Boltzmann equation with three-phonon, four-phonon and isotope scattering, and wave-like tunnelling between branches, on forces from r²SCAN", "program": "The DFT code, phono3py 4.13 and FourPhonon 1.3, with our own scripts for the force constants", "known_error": "In our test of r²SCAN near 300 K on 44 crystals that are bonded in three dimensions, it lay typically 13% above single crystals' measured values and 50% above polycrystals', and one in ten was off by a factor of 2."}, "notes": ["The crystal is taken as perfectly ordered, and any mixing of its elements on one kind of site, as in a solid solution, would usually lower the conductivity, and greatly if their masses differ widely.", "The conductivity is a mean over directions, for the perfect lattice as it is at 0 K, whether or not that survives to this temperature.", "The force constants were fitted to the forces in 126 randomly displaced supercells, with Born charges found by perturbation theory with r²SCAN.", "The strongest bonds set the cubic forces' share, which says little of a loosely held atom.", "The carriers' medians are weighted by the heat that each mode carries, and that of the free path needn't be the product of the other two. These medians follow whichever modes still carry the heat, so more scattering can raise them.", "Branches are counted from the lowest at each wavevector.", "The phonons' mesh has 810 wavevectors, and a listed mode's share of the heat is that of all its equivalent wavevectors together. The modes nearest Γ also stand for the longer waves that the mesh misses, so their shares, and those of the lowest frequencies, depend on the mesh.", "Tunnelling between branches is in the conductivity, and is left out of the shares of the heat and of the medians.", "The grains' walls are taken to scatter every phonon. The values by axis within one grain include tunnelling.", "Wavevectors q are in the reciprocal axes of the conventional cell.", "The vibrations are calculated without spin–orbit coupling, which can shift them with such heavy atoms."], "caution": "The crystal's structure or ground state is in some doubt; see the notes after the results.", "values": {"conductivity_W_per_m_K": 9.7, "conductivity_by_axis_W_per_m_K": {"a": 9.9, "b": 9.9, "c": 9.4}, "isotopically_pure_conductivity_W_per_m_K": 9.8, "conductivity_in_100_nm_grains_W_per_m_K": 4.2, "conductivity_by_axis_within_one_100_nm_grain_W_per_m_K": {"a": 4.4, "b": 4.4, "c": 3.7}, "frequency_below_which_heat_is_carried_in_100_nm_grains_cm-1": {"50%": 50, "90%": 105}, "percent_of_heat_by_the_lowest_three_branches_in_100_nm_grains": 66, "lattice_thermal_diffusivity_mm2_per_s": 5.5, "isochoric_heat_capacity_MJ_per_m3_K": 1.78, "heat_carriers": {"median_free_path_nm": 140, "median_speed_km_per_s": 1.9, "median_lifetime_ps": 64, "percent_of_heat_capacity_that_carries_half_the_heat": 0.89}, "frequency_below_which_heat_is_carried_cm-1": {"50%": 37, "90%": 79}, "percent_of_heat_by_frequency_cm-1": {"0 to 20": 17, "20 to 30": 18, "30 to 40": 17, "40 to 50": 17, "50 to 60": 10, "60 to 70": 7, "70 to 80": 4, "80 to 90": 4, "90 to 100": 1, "over 100": 4}, "percent_of_heat_by_branch": {"1": 27, "2": 27, "3": 29, "4": 3, "5": 2, "6": 2, "7 to 33": 11}, "modes_that_carry_the_most_heat": [{"branch": 3, "at": "q = (1/9, 0, 0)", "equivalent_wavevectors": 4, "frequency_cm-1": 23, "speed_km_per_s": 3.9, "lifetime_ps": 190, "percent_of_heat": 4.8}, {"branch": 3, "at": "q = (1/9, 0, 1/5)", "equivalent_wavevectors": 8, "frequency_cm-1": 32, "speed_km_per_s": 3.9, "lifetime_ps": 110, "percent_of_heat": 4.3}, {"branch": 3, "at": "q = (0, 0, 1/5)", "equivalent_wavevectors": 2, "frequency_cm-1": 21, "speed_km_per_s": 3.9, "lifetime_ps": 280, "percent_of_heat": 3.0}, {"branch": 1, "at": "q = (1/9, 0, 1/5)", "equivalent_wavevectors": 8, "frequency_cm-1": 14, "speed_km_per_s": 1.8, "lifetime_ps": 310, "percent_of_heat": 2.6}, {"branch": 3, "at": "q = (1/9, 1/9, 1/5)", "equivalent_wavevectors": 8, "frequency_cm-1": 41, "speed_km_per_s": 3.9, "lifetime_ps": 67, "percent_of_heat": 2.4}, {"branch": 1, "at": "q = (1/9, 0, 0)", "equivalent_wavevectors": 4, "frequency_cm-1": 13, "speed_km_per_s": 2.1, "lifetime_ps": 310, "percent_of_heat": 2.4}, {"branch": 2, "at": "q = (1/9, 0, 1/5)", "equivalent_wavevectors": 8, "frequency_cm-1": 18, "speed_km_per_s": 2.2, "lifetime_ps": 180, "percent_of_heat": 2.4}, {"branch": 2, "at": "q = (1/9, 0, 0)", "equivalent_wavevectors": 4, "frequency_cm-1": 14, "speed_km_per_s": 2.2, "lifetime_ps": 270, "percent_of_heat": 2.2}], "heat_capacity_weighted_anharmonic_linewidth_percent_of_frequency": 0.45, "cubic_forces_at_classical_thermal_displacements_percent_of_harmonic": 16, "four_phonon_percent_of_heat_carrying_phonons_scattering": 4, "tunnelling_percent_of_conductivity": 1}, "structure": {"cell": {"a": 6.258, "c": 12.417}, "sites": [["Ti", "2a", 0, 0, 0], ["Ti", "4d", 0, 0.5, 0.25], ["Pt", "8i", 0.2304, 0.2304, 0.1356], ["Bi", "4c", 0, 0.5, 0], ["Sb", "4e", 0, 0, 0.2688]], "relaxed_in": "r²SCAN", "starting_structure": "a calculated one from the Open Quantum Materials Database"}, "ground_state": {"method": "r²SCAN", "program": "dft", "energy_above_hull_meV_per_atom": 16, "magnetic_order": "none"}, "notes_on_the_results": {"notes": ["The conductivity would be 5% higher without four-phonon scattering, and unchanged in the relaxation-time approximation.", "Our own correction for the longest sound waves, which phono3py's mesh samples poorly, gives 13% of the conductivity.", "By the fitted force constants, the lowest optical mode at Γ is 76 cm⁻¹, with 54% of its kinetic energy on Bi, 34% on Pt and 11% on Sb; and the lowest mode of the waves that double the cell, at q = (1/2, 1/2, 0), is 44 cm⁻¹, moving the atoms mostly perpendicular to c, with 63% of its kinetic energy on Bi and 35% on Pt. A mode can be low because its atoms are heavy, so these shares needn't show which atom is held most loosely.", "A separate calculation of its harmonic spectrum, by frozen waves, found no imaginary mode at its own wavevectors.", "The remaining notes are on the crystal's structure and ground state.", "Without spin–orbit coupling, a narrow gap in r²SCAN of a compound of Sb, Te, Hg or Tl can be too wide as well as too narrow."]}, "run_times": {"this_property": ["Drawing of randomly displaced supercells: 1 s on 4 vCPUs (AMD EPYC).", "r²SCAN single point, 118 runs: from 9 s (33 atoms, 12 k-points) to 84 s (55 atoms, 16 k-points) on 16 vCPUs, summing to 53 min.", "r²SCAN single point, 12 runs (33 atoms, 9 k-points): 23 to 48 s each on 4 vCPUs, summing to 7.2 min.", "r²SCAN DFPT permittivity and Born charges with their ground state (11 atoms, 5×5×5 k-mesh, further k-points of its own for the field's response): 60 s on 16 vCPUs (Intel Xeon).", "phono3py and FourPhonon, phonon Boltzmann transport with three-phonon scattering and randomly sampled four-phonon processes, after a fit of force constants to given forces (11 atoms, 810 three-phonon q-points): 4.3 min on 16 vCPUs (AMD EPYC).", "Together these used 16 vCPU-hours."]}}